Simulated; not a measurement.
{"material": "Fm-3m Al(110) on P6₃/m Nb₃S₄(10-10)", "family": "joints between two conductors", "design": {"substrate": "Nb3S4", "film": "Al", "fit": 1}, "method": "One abrupt interface between two stoichiometric slabs in vacuum, at 0 K, with the film strained to the substrate. Indices are on the axes of each space group's standard setting. Each crystal was relaxed beforehand in r²SCAN+rVV10 in VASP. The learned potential PET-MAD ranked its faces and endings, and with D3 chose the arrangement, and but for magnetic metals and some other magnets set the film's thinning and inner displacements and each slab's far face, which DFT holds as they are. r²SCAN+rVV10 in our DFT code (PAW, 480 eV, dipole correction) relaxed up to 6 Å on each side of the interface, and the same atoms of each slab alone, for up to three pairs of endings. The values are those of the pair with the highest work of separation less the cost of its two cuts, which is the potential's less what the bare slabs gain in DFT.", "check_against_measurements": {"summary": "The works were compared with published values for 30 pairs. The 6 pairs of solid elements, whose values rest on estimated surface energies, were 0.27 J/m² off (root mean square), but the 24 of a metal on a carbide, nitride or boride, mostly measured as liquid drops and then raised by 28% (the median by which the solid metals' calculated surface energies exceed their liquids' measured surface tensions), were 1.3 J/m² too high on average, and their differences hardly beat predicting none (1.15 against 1.26 J/m²). The work functions of 41 faces, nearly all of elements, were 0.31 eV off, and 0.11 eV too low on average. Works between other compounds, and the distance, are unchecked. About a fifth of the library was added after this comparison: most of its magnets, ordered alloys and semimetals, every crystal of over 24 atoms, and those with Pr, Nd or a noble gas.", "properties": {"work of separation": {"bar": "missed, with an error in a change of 1.18 J/m², against a bar of 0.45 and 1.44 for predicting no change", "least_change_taken_as_resolved": "1.45 J/m²"}, "contact potential": {"bar": "missed, with an error in a change of 0.41 eV, against a bar of 0.30 and 0.82 for predicting no change", "least_change_taken_as_resolved": "0.45 eV"}}}, "warnings": ["Nothing tests how far the two crystals would react in time, or whether this interface could be grown. Other faces, endings or oxygen contents can give very different values."], "substrate": {"formula": "Nb3S4", "space_group": "P6_3/m", "lattice_lengths_A": [9.586, 9.586, 3.385], "face": "(10-10)", "cells_in_the_ending": 1, "outer_planes_before_relaxing": "Nb, S at 0.5 Å, S at 1.4 Å, Nb at 1.9 Å", "on_the_relaxed_bare_face": "each element's outermost atom lies at a depth of 0.0 Å for Nb and 0.2 Å for S", "bare_work_function_eV": 3.63}, "film": {"formula": "Al", "space_group": "Fm-3m", "lattice_lengths_A": [3.978, 3.978, 3.978], "face": "(110)", "cells_in_the_ending": 1, "outer_planes_before_relaxing": "Al, Al at 1.4 Å, Al at 2.8 Å", "note": "The lattice lengths are the unstrained crystal's, and the bare levels the strained film's.", "bare_work_function_eV": 4.06}, "fit": "6 cells of Al(110) on 2 of Nb₃S₄(10-10), with [1-1-1] along [0001], in 64.9 Å² and 110 atoms; the film is strained by −1.6% and −1.7% in the plane and +1.9% along its normal", "values": {"work_of_separation_J_per_m2": 1.54, "shortest_distance_across_A": 2.35, "contact_potential_eV": 0.43}, "standard_errors": {}, "definitions": {"work_of_separation_J_per_m2": "The energy to part the interface into two relaxed slabs, with the film still strained.", "shortest_distance_across_A": "The shortest distance between an atom of the substrate and one of the film.", "contact_potential_eV": "The film's work function less the substrate's, on the bare faces that join."}, "search": ["the learned potential PET-MAD, with D3's dispersion, relaxed 32 placings of 2 pairs of endings, and has a work of separation of 1.81 J/m² for this one", "Nb₃S₄ ends, before relaxing and in one cell of its face, in Nb, S at 0.5 Å, S at 1.4 Å, Nb at 1.9 Å"], "other_endings": ["in the same DFT with Nb₃S₄ ending in S, S₂ at 0.4 Å, Nb at 0.7 Å, Nb₂ at 1.8 Å, which ranks 0.45 J/m² behind: contact potential −0.99 eV and work of separation 1.06 J/m², with a bare work function of 5.05 eV for Nb₃S₄ and Al–S nearest across (its joined cell's furthest atom, of Al, moved 0.18 Å)"], "bonding": "shortest distance across 2.35 Å (Al–S, the film's atom first); contacts within 1.17 times their covalent radii and 0.7 Å of both atoms' shortest: Al–S 3.1 per nm² at 2.35–2.48 Å, Al–Nb 10.8 per nm² at 2.63–3.15 Å", "structure": {"cell_A": [[6.77, 0.0, 0.0], [0.0, 9.586, 0.0], [0.0, 0.0, 43.2]], "symbols": "S S S Nb Nb Nb Nb S S S Nb S S Nb S S S Nb Nb Nb Nb S S S Nb S S Nb S S S Nb Nb Nb Nb S S S Nb S S Nb S S S Nb Nb Nb Nb S S S Nb S S Nb Al Al Al Al Al Al Al Al Al Al Al Al Al Al Al Al Al Al Al Al Al Al Al Al Al Al Al Al Al Al Al Al Al Al Al Al Al Al Al Al Al Al Al Al Al Al Al Al Al Al Al Al Al Al", "substrate_atoms": 56, "positions_from_the_learned_potential_A": [[2.54, 1.79, 7.41], [0.85, 4.77, 7.69], [0.85, 8.28, 7.91], [2.54, 6.55, 8.33], [0.85, 1.14, 9.04], [2.54, 3.45, 9.2], [0.85, 7.57, 10.33], [2.54, 5.77, 10.59], [2.54, 9.51, 10.58], [0.84, 2.8, 10.87], [0.85, 0.68, 12.41], [0.85, 7.82, 12.87], [2.54, 1.76, 13.83], [2.54, 8.91, 14.28], [2.54, 6.72, 15.73], [0.85, 0.0, 16.12], [0.85, 3.69, 16.21], [2.54, 1.93, 16.44], [0.84, 6.05, 17.38], [2.53, 8.32, 17.63], [0.83, 2.84, 18.54], [2.54, 1.08, 18.78], [2.54, 4.78, 18.88], [0.84, 7.63, 19.29], [0.78, 5.44, 20.7], [0.85, 2.98, 21.15], [2.49, 6.56, 22.1], [2.57, 4.15, 22.42], [5.92, 1.79, 7.41], [4.23, 4.77, 7.69], [4.23, 8.28, 7.91], [5.93, 6.55, 8.33], [4.23, 1.14, 9.04], [5.92, 3.45, 9.2], [4.23, 7.57, 10.33], [5.92, 5.77, 10.59], [5.92, 9.51, 10.58], [4.23, 2.8, 10.87], [4.23, 0.68, 12.41], [4.23, 7.82, 12.87], [5.92, 1.76, 13.83], [5.92, 8.91, 14.28], [5.92, 6.72, 15.73], [4.23, 0.0, 16.12], [4.23, 3.69, 16.21], [5.92, 1.93, 16.44], [4.24, 6.05, 17.38], [5.93, 8.32, 17.62], [4.25, 2.84, 18.55], [5.93, 1.06, 18.78], [5.91, 4.77, 18.86], [4.24, 7.64, 19.28], [4.3, 5.47, 20.7], [4.3, 3.01, 21.18], [5.93, 6.52, 22.16], [5.97, 4.01, 22.68], [3.95, 9.35, 35.79], [6.21, 8.55, 34.42], [6.21, 6.16, 32.95], [6.21, 8.56, 31.55], [3.96, 9.36, 30.1], [6.21, 8.58, 28.65], [3.96, 9.33, 27.27], [6.26, 8.57, 25.71], [3.96, 9.35, 24.49], [3.95, 4.56, 35.79], [6.21, 3.76, 34.42], [6.21, 1.37, 32.95], [6.21, 3.77, 31.55], [3.96, 4.56, 30.1], [6.21, 3.75, 28.67], [3.95, 4.56, 27.3], [6.19, 3.79, 25.79], [3.98, 4.53, 24.62], [6.21, 1.37, 35.79], [1.7, 0.57, 34.42], [1.7, 7.76, 32.95], [1.7, 0.57, 31.55], [6.21, 1.37, 30.1], [1.69, 0.58, 28.62], [6.2, 1.38, 27.21], [1.64, 0.51, 25.68], [6.02, 1.46, 24.31], [6.21, 6.16, 35.79], [1.7, 5.36, 34.42], [1.7, 2.97, 32.95], [1.7, 5.36, 31.55], [6.21, 6.16, 30.1], [1.71, 5.36, 28.67], [6.25, 6.15, 27.28], [1.71, 5.38, 25.74], [6.24, 6.23, 24.47], [1.7, 2.96, 35.79], [3.95, 2.16, 34.42], [3.96, 9.36, 32.95], [3.96, 2.17, 31.55], [1.7, 2.97, 30.1], [3.95, 2.16, 28.67], [1.67, 2.98, 27.25], [3.88, 2.11, 25.9], [1.55, 2.9, 24.5], [1.7, 7.76, 35.79], [3.95, 6.96, 34.42], [3.96, 4.56, 32.95], [3.96, 6.96, 31.55], [1.7, 7.76, 30.1], [3.97, 6.96, 28.67], [1.7, 7.76, 27.25], [3.99, 6.98, 25.86], [1.89, 7.65, 24.25]], "relaxed_positions_A": [[2.54, 1.79, 7.41], [0.85, 4.77, 7.69], [0.85, 8.28, 7.91], [2.54, 6.55, 8.33], [0.85, 1.14, 9.04], [2.54, 3.45, 9.2], [0.85, 7.57, 10.33], [2.54, 5.77, 10.59], [2.54, 9.51, 10.58], [0.84, 2.8, 10.87], [0.85, 0.68, 12.41], [0.85, 7.82, 12.87], [2.54, 1.76, 13.83], [2.54, 8.91, 14.28], [2.54, 6.72, 15.73], [0.85, 0.0, 16.12], [0.85, 3.69, 16.21], [2.54, 1.93, 16.44], [0.85, 6.04, 17.37], [2.54, 8.33, 17.62], [0.84, 2.85, 18.55], [2.55, 1.1, 18.8], [2.55, 4.79, 18.89], [0.84, 7.64, 19.27], [0.82, 5.44, 20.71], [0.86, 2.97, 21.17], [2.5, 6.57, 22.11], [2.59, 4.14, 22.42], [5.92, 1.79, 7.41], [4.23, 4.77, 7.69], [4.23, 8.28, 7.91], [5.93, 6.55, 8.33], [4.23, 1.14, 9.04], [5.92, 3.45, 9.2], [4.23, 7.57, 10.33], [5.92, 5.77, 10.59], [5.92, 9.51, 10.58], [4.23, 2.8, 10.87], [4.23, 0.68, 12.41], [4.23, 7.82, 12.87], [5.92, 1.76, 13.83], [5.92, 8.91, 14.28], [5.92, 6.72, 15.73], [4.23, 0.0, 16.12], [4.23, 3.69, 16.21], [5.92, 1.93, 16.44], [4.24, 6.04, 17.37], [5.93, 8.33, 17.62], [4.26, 2.85, 18.55], [5.93, 1.08, 18.79], [5.92, 4.78, 18.89], [4.24, 7.65, 19.27], [4.28, 5.48, 20.71], [4.31, 3.0, 21.21], [5.94, 6.56, 22.12], [6.0, 4.05, 22.68], [3.92, 9.37, 35.87], [6.18, 8.57, 34.51], [6.18, 6.18, 33.03], [6.19, 8.58, 31.64], [3.93, 9.38, 30.18], [6.18, 8.59, 28.7], [3.93, 9.37, 27.28], [6.24, 8.58, 25.74], [3.94, 9.38, 24.44], [3.92, 4.58, 35.87], [6.18, 3.78, 34.51], [6.18, 1.39, 33.03], [6.19, 3.79, 31.64], [3.93, 4.58, 30.18], [6.18, 3.77, 28.72], [3.92, 4.58, 27.31], [6.16, 3.81, 25.82], [3.98, 4.61, 24.61], [6.18, 1.39, 35.87], [1.67, 0.59, 34.51], [1.67, 7.78, 33.03], [1.67, 0.59, 31.64], [6.18, 1.39, 30.18], [1.65, 0.59, 28.68], [6.17, 1.38, 27.23], [1.64, 0.53, 25.7], [6.03, 1.43, 24.33], [6.18, 6.18, 35.87], [1.67, 5.38, 34.51], [1.67, 2.99, 33.03], [1.67, 5.38, 31.64], [6.18, 6.18, 30.18], [1.69, 5.39, 28.72], [6.22, 6.18, 27.3], [1.68, 5.41, 25.76], [6.24, 6.25, 24.43], [1.67, 2.98, 35.87], [3.92, 2.18, 34.51], [3.93, 9.38, 33.03], [3.93, 2.19, 31.64], [1.67, 2.99, 30.18], [3.92, 2.17, 28.71], [1.64, 3.0, 27.28], [3.86, 2.15, 25.85], [1.5, 2.93, 24.52], [1.67, 7.78, 35.87], [3.92, 6.98, 34.51], [3.93, 4.58, 33.03], [3.93, 6.98, 31.64], [1.67, 7.78, 30.18], [3.94, 6.99, 28.71], [1.68, 7.78, 27.27], [3.98, 7.02, 25.87], [1.86, 7.68, 24.24]], "largest_force_eV_per_A": 0.023}, "run_times": ["structure search with the learned potential PET-MAD and D3 (110 atoms): 172 s on 16 vCPUs (AMD EPYC).", "r²SCAN+rVV10 relaxation of a slab in our DFT code, 5 runs (54 to 110 atoms): 42 to 287 s each on 16 vCPUs (AMD EPYC, Intel Xeon).", "r²SCAN+rVV10 single point of a slab in our DFT code, 5 runs (54 to 110 atoms): 24 to 158 s each on 16 vCPUs (AMD EPYC)."]}